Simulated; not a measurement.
{"formula": "Tl2HgCl4", "space_group": "Pbam", "property": "effective masses", "method": {"name": "r²SCAN+rVV10 without spin–orbit coupling or phonons, as the bare bands' conductivity masses, averaged over each edge's carriers at 300 K", "program": "The DFT code and BoltzTraP2 26.3.1", "known_error": "In our tests against HSE06 with spin–orbit coupling, r²SCAN's mean masses were 8% off for the electrons of 12 semiconductors and 13% off for the holes of nine, which were mostly too light."}, "notes": ["A carrier's mass is the harmonic mean over directions.", "The distance to the next band is the least at one k-point, among the states within 0.1 eV of the edge.", "Spin–orbit coupling on its heavy atoms can change the masses markedly.", "The remaining notes are on the crystal's structure and ground state.", "Without spin–orbit coupling, the gap in r²SCAN+rVV10 of a halide of Tl or Pb is typically about 10% too narrow."], "values": {"electron_mass_mₑ": 0.96, "electron_masses_by_direction_mₑ": {"along c": 0.65, "along b": 0.78, "along a": 3.5}, "electron_density_of_states_mass_mₑ": 1.3, "effective_density_of_conduction_states_at_300_K_per_cm3": 3.5e+19, "conduction_bottom_at": "Γ", "distance_to_the_next_conduction_band_eV": 0.27, "hole_mass_mₑ": 1.3, "hole_masses_by_direction_mₑ": {"along a": 1.3, "along b": 1.3, "along c": 1.4}, "hole_density_of_states_mass_mₑ": 1.4, "effective_density_of_valence_states_at_300_K_per_cm3": 4.1e+19, "valence_top_at": "Γ", "distance_to_the_next_valence_band_eV": 0.16}, "structure": {"cell": {"a": 8.239, "b": 11.671, "c": 4.185}, "sites": [["Tl", "4g", 0.0805, 0.3299, 0], ["Hg", "2b", 0, 0, 0.5], ["Cl", "4g", 0.2, 0.0721, 0], ["Cl", "4h", 0.1347, 0.8049, 0.5]], "relaxed_in": "r²SCAN+rVV10", "starting_structure": "a calculated one, made by putting other elements into a structure from the Materials Project or the Crystallography Open Database and relaxing it with the learned potential PET-OMat"}, "ground_state": {"method": "r²SCAN+rVV10", "program": "dft", "energy_above_hull_meV_per_atom": 22, "magnetic_order": "none"}, "run_times": {"this_property": ["r²SCAN+rVV10 single point with band energies, 6 runs (14 atoms, 30 k-points): from 8 s (bands at 199 k-points) to 26 s (bands at 248 k-points) on 16 vCPUs, summing to 91 s.", "r²SCAN+rVV10 single point with band energies (14 atoms, 30 k-points, bands at 1 k-point): 15 s on 4 vCPUs (Intel Xeon).", "BoltzTraP2, band interpolation and Boltzmann transport (14 atoms, 6 bands, 504 irreducible k-points): 10 s on 4 vCPUs (Intel Xeon).", "Together these used 26 vCPU-minutes."]}}